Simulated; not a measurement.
{"formula": "ZrGeO4", "space_group": "I4_1/a", "property": "point defect", "of": {"defect": "Zr on Ge's site"}, "method": {"name": "r²SCAN supercell at one k-point, searched from several starting structures in PBEsol, relaxed in VASP, given its energies by single points in our DFT code, corrected for its size, and set against HSE06's band edges", "program": "VASP 6.6.1 for the supercells' structures, with our DFT code for their energies, our DFT code for the band edges and the permittivity, and pydefect 0.10.1 for the correction", "known_error": "This sort of defect wasn't checked systematically, but donors' levels deeper than 0.1 eV were 0.4 eV from measured ones on average, and anion vacancies' 0.6 eV; formation energies were 0.5 eV off for Schottky and Frenkel pairs, nearly all in halides, and a like calculation of neutral oxygen vacancies was 0.8 eV off. All those tests but the oxygen vacancies' had VASP's energies for the supercells, and not our DFT code's. The cells weren't relaxed again in our DFT code, which would usually change the energies only slightly."}, "notes": ["Charges from +4 to −2 were calculated, in a supercell of 96 atoms whose images lie 9.7 Å apart. There, at one mean-value k-point, away from Γ, VASP relaxed 18 defect structures with PBEsol, and then, with r²SCAN, the best at each charge that the defect held. A relaxation stops, often at its first step in the second functional, once it is predicted to gain under 4 meV more in the first or 8 meV in the second, and that gain is counted. One that runs out of steps may have up to 50 meV left. The size correction (after Kumagai and Oba) uses a static permittivity of 14.5 to 18.4 by axis.", "Where Zr has a partly filled d or f shell, its levels are less sure, since r²SCAN misplaces such a shell.", "O₂ is taken as no richer than at 1000 K and 1 bar, and all else is at 0 K.", "The remaining notes are on the crystal's structure and ground state.", "The gap in r²SCAN is typically 20 to 30% too narrow, by our tests."], "caution": "Some of these results are doubtful; see the notes after them.", "values": {"host_band_gap_eV": 5.78, "stable_charges": [0], "further_charges_may_be_stable": true, "transition_levels": [], "formation_energy_with_fermi_level_at_valence_band_top_eV": {"0": 0.54}, "formation_energy_with_fermi_level_in_mid_gap_eV": 0.54, "growth_for_these_energies": {"favours_the_defect": "most", "chemical_potentials_from_elements_at_0_K_eV": {"Zr": -5.65, "Ge": 0.0}, "in_equilibrium_with": ["solid ZrO₂ from the Materials Project"]}, "opposite_growth": {"chemical_potentials_from_elements_at_0_K_eV": {"Zr": -9.15, "Ge": -3.25}, "in_equilibrium_with": ["solid GeO₂ from the Materials Project"], "adds_to_formation_energy_eV": 0.25}}, "structure": {"origin_choice": 2, "cell": {"a": 4.872, "c": 10.595}, "sites": [["Zr", "4a", 0, 0.25, 0.125], ["Ge", "4b", 0, 0.25, 0.625], ["O", "16f", 0.172, 0.0166, 0.2935]], "relaxed_in": "r²SCAN", "starting_structure": "a measured one from the Crystallography Open Database"}, "ground_state": {"method": "r²SCAN", "program": "our DFT code", "energy_above_hull_meV_per_atom": 0, "magnetic_order": "none"}, "notes_on_the_results": {"notes": ["Aligned by the mean electrostatic potential, HSE06's valence-band top lies 0.79 eV below r²SCAN's, and its conduction-band bottom 0.38 eV above r²SCAN's, whose gap is 4.60 eV with the supercell's settings. Unless it is said below, a deep level stays put while those edges move, so its depth changes by that edge's shift.", "The formation energies and levels are from single points in our DFT code with r²SCAN, at the same k-point, on the structures that VASP relaxed: the perfect cell's and the defect's at charges of +4, +3, +2, +1 and 0, and also as the trapped hole distorts it. The elements' energies are our DFT code's too, as the chemical potentials are. The structures, the spins, the orbitals that decide which states count and the relaxation that follows a capture are VASP's. So are r²SCAN's own gap and band edges above, and the energy by which the perfect crystal traps a carrier, which therefore compares only roughly with the energies here.", "The charges' crossing (+2/0) lies 0.32 eV above the valence-band top.", "At a charge of 0, it has 4 O at 1.99 Å, where Ge had 4 O at 1.77 Å. At a charge of +2, it has 5 O at 1.95 to 2.22 Å, where Ge had 4 O at 1.77 Å, and lies 0.3 Å off the site, and one O atom has moved 1.3 Å off its site. At a charge of +1 the defect has the localised hole. It is shared by two O, which close from 2.52 to 2.31 Å and hold 47% and 27% of its orbital.", "The following capture's numbers are only for information, and aren't settled, since the energy of one of its two charges isn't. At a charge of +1 the defect can capture an electron from the conduction-band bottom, which frees 5.23 eV. The atoms then move, by 1.9 amu^½ Å in mass-weighted distance, and give 1.01 eV to phonons, so the emission peaks at 4.22 eV. Of that relaxation, 0.28 eV is the correction for the cell's size, mostly for the ions' polarisation beyond it. The motion and its forces are only those within the cell. By the forces that set off that motion, the phonons' mean energy is 64 meV, and so the Huang–Rhys factor is 16. That makes the band 0.60 eV wide at half its height in the cold, and 0.65 eV at 300 K. The two states' parabolas cross 4.4 eV up, which is the classical barrier to capture without light. Any error in HSE06's gap passes into these energies.", "A hole traps itself beside it by 0.58 eV, and in the perfect crystal by 0.47 eV, both by VASP, so the defect hardly binds it, and the energy and levels at a charge of +1 aren't counted. Whether a charge more positive than 0 is stable isn't known, since that turns on an energy that this method can't give.", "These numbers aren't settled, and are only for information. With the Fermi level at the valence-band top, the formation energy came out at −0.10 eV at a charge of +2 and −0.01 eV at +1. A localised carrier's energy is from an orbital of the distorted cell without it, and moves with its band edge from r²SCAN to HSE06. Counted from the valence-band top, the runs put the level (+2/+1) at 0.09 eV and the level (+1/0) at 0.55 eV.", "An electron that might trap itself beside it wasn't sought. This Zr has no valence electron left to give once the defect's charge is 0, so at +2 the further holes are on the host's atoms, some of which may have formed a new bond. Only the nearest neighbours are listed, so longer bonds may be left out. HSE06 often makes so wide a gap too narrow, by a few tenths of an eV or, in the widest, by over 2 eV, so levels may lie further from one edge or both than is given, and one just inside the true gap may be missed. The edges' error also passes into the formation energies of charged states, and of those with a shallow or localised carrier."]}, "run_times": {"this_property": ["Our DFT code, r²SCAN single point, 8 runs: from 4 s (12 atoms, 75 k-points) to 83 s (96 atoms, 1 k-point) on 4 vCPUs (Intel Xeon), summing to 5.5 min.", "Our DFT code, HSE06 single point with band energies (12 atoms, 4×4×4 k-mesh, bands at 4 k-points): 38 s on 16 vCPUs (AMD EPYC).", "Our DFT code, r²SCAN single point with band energies, 2 runs (12 atoms, 147 k-points): 6 s (bands at 18 k-points) and 8 s (bands at 4 k-points) on 4 vCPUs.", "Our DFT code, r²SCAN DFPT Γ-point phonons, permittivity and Born charges with their ground state (12 atoms, 75 k-points, further k-points of its own for the field's response): 14 s on 16 vCPUs (AMD EPYC).", "pydefect, finite-size charge corrections, 24 runs: 2 to 4 s each on 4 vCPUs, summing to 57 s.", "Its runs, timed or not, include those on the perfect crystal, and any on an element, but not those behind its hull of competing phases."]}}